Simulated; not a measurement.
{"fragment": "Ru(cyclo[C(CHCH3)CHCHCHCH])", "formula": "RuC7H8", "face": "Ru(0001)", "about": "Part of a network of reactions for the thermal atomic layer deposition of Ru on itself. The slab was cut from the crystal at rev-vdW-DF2's lattice (a = 2.711, c = 4.276 Å), and is 6.4 Å thick, with its lowest 50% of atoms held. In rev-vdW-DF2's tests of this slab with Cl, CO and an adatom, a finer k-mesh than the energies' moved an energy of adsorption by up to 0.01 eV (0.5%), a wider cell (where the site was the same) by 0.01 eV (0.6%), and more held layers by 0.07 eV (3.3%), where the percentages are of those energies' mean size.", "method": "Plane-wave PAW DFT. rev-vdW-DF2 made the structures and vibrations, from starts that learned potentials proposed, and r²SCAN+rVV10, optB88-vdW and RPBE are single points on those structures. optB88-vdW is close kin to rev-vdW-DF2, so their agreement shows little, and RPBE has no dispersion, so it binds large fragments too weakly. A star marks what is adsorbed. Each fragment is alone in its cell on a clean face, where a film that grows is crowded and rough. Energies are electronic, with no zero-point energy unless they say so. The slab is Ru64, with its lowest 32 atoms held, in a cell of 1.02 nm² by 25 Å, with a dipole correction. Its k-mesh is 2×2 shifted for structures and 3×3 shifted for energies, which are extrapolated from a Gaussian smearing of 0.2 eV. Each energy had a search for lower electronic states. rev-vdW-DF2's also tested for a magnet, and the other methods have spin only where it found one. Free molecules and solids were relaxed in rev-vdW-DF2 too, in cells and meshes of their own, and each method has one cutoff for them and the slab. Atoms count as bonded within 1.22 times the sum of their covalent radii plus 0.1 Å, and hollows of different stacking aren't told apart. Wavenumbers are with the slab held still, so by the reduced mass the stretch of a bond to one of its atoms is too low, by up to about half where that atom is much the lighter.", "search": "The learned potential PET-MAD relaxed 64 starts, which were made by docking it at random sites. It then tried 32 changes to the lowest. Another learned potential relaxed 96 more starts. DFT relaxed 6 of the proposed structures. Its state came from none of those searches' starts, but from a second search or a saddle's descent.", "known_errors": ["Against 9 binding energies of H, O and small molecules on Ru, Rh and Ir, derived from measurements, the mean absolute error was 0.33 eV (29% of the mean size) in rev-vdW-DF2, 0.49 (43%) in r²SCAN+rVV10, 0.33 (29%) in optB88-vdW and 0.29 (25%) in RPBE. In rev-vdW-DF2, all of them were too strong. RPBE's error is mostly that of NH₃ and two alkanes, which it binds too weakly or not at all. In rev-vdW-DF2, 7 differences between them of over 0.2 eV (0.61 on average) were 25% off, and 100% had the right sign. So rev-vdW-DF2 missed our pass mark (0.2 eV and 25%, with differences under 50% off and 85% right in sign). Trends between faces are barely tested. No measured case had a halogen, a precursor or a large ligand, or was on Mo or a compound.", "In all 26 whole reactions that were checked against tabulated enthalpies (of metal halides, carbonyls and RuO₄), all four methods put the way from the gaseous precursor to the film too far uphill, by a mean 1.6 to 1.9 eV a molecule (47% to 57% of the mean size). Their spread doesn't show this error, and how it's shared among the steps is unknown.", "A random 75 early fragments were searched again, about three times as hard and from another seed. In rev-vdW-DF2 that found a state over 0.1 eV lower (3% of a mean formation energy) in 6 of them, by at most 0.8 eV. The larger ones among them had had about 50 to 65 starts on PET-MAD, where later ones have 112."], "formation_energy_eV": {"reaction": "Ru(solid) + 7 CH4(g) → Ru(cyclo[C(CHCH3)CHCHCHCH])* + 10 H2(g)", "rev-vdW-DF2": 6.34, "r²SCAN+rVV10": 7.0, "optB88-vdW": 6.42, "RPBE": 9.09, "range": "2.75 eV, 38% of their mean size (0.66 eV without RPBE)", "signs": "agree"}, "in_rev-vdW-DF2": {"bonded": "Ru to 3 Ru; C to 1 Ru (×5)", "bonds_to_the_slab_Å": {"Ru1–Ru(s)": [2.29, 2.42, 2.63], "C6–Ru(s)": [2.19], "C9–Ru(s)": [2.12], "C11–Ru(s)": [2.31], "C13–Ru(s)": [2.53], "C15–Ru(s)": [2.2]}, "own_bonds_Å": {"C2–C6": 1.51, "C6–C8": 1.45, "C8–C9": 1.47, "C9–C11": 1.48, "Ru1–C13": 2.06, "C11–C13": 1.48, "C13–H14": 1.15, "C8–C15": 1.46, "C13–C15": 1.5}, "bader_charge_e": -0.54, "bader_charges_e": {"Ru1": 0.08, "C2": 0.02, "C6": -0.11, "C8": -0.08, "C9": -0.14, "C11": -0.14, "C13": -0.17, "C15": -0.14}, "work_function_eV": {"clean": 5.3, "with_it": 4.25}, "d_band_centre_of_the_bonded_atoms_when_clean_eV": -1.46, "largest_move_of_a_slab_atom_Å": 0.18, "wavenumbers_cm-1": "76 93 111 146 184 191 201 238 273 296 325 351 429 446 505 604 626 732 762 793 816 836 859 887 904 932 961 992 1013 1038 1132 1179 1182 1245 1277 1313 1347 1385 1398 1427 2472 2835 2904 2968 2975 3036 3057 3077", "poses_and_their_eV_above_it_on_the_structures_mesh": [["Ru to 3 Ru; C to 1 Ru (×5)", 0.0], ["Ru to 3 Ru; C to 1 Ru", 0.19], ["Ru to 3 Ru; H to 1 Ru; C to 1 Ru", 0.32], ["Ru to 4 Ru; C to 1 Ru (×3); C to 2 Ru", 0.4], ["Ru to 3 Ru; C to 1 Ru", 0.52]], "structure_Å": "Ru1 0.00 0.00 1.82; C2 4.95 3.40 2.92; H3 5.16 2.40 2.48; H4 5.89 3.98 2.84; H5 4.74 3.24 3.99; C6 3.81 4.11 2.23; H7 3.70 5.16 2.55; C8 2.54 3.43 2.13; C9 1.23 4.10 2.09; H10 1.10 5.07 2.58; C11 0.19 3.06 2.18; H12 -0.77 3.29 2.65; C13 0.85 1.76 2.45; H14 0.59 1.24 3.44; C15 2.32 1.99 2.21; H16 3.05 1.34 2.69; Ru(s) -1.58 -0.50 0.05; Ru(s) 1.36 -0.54 0.05; Ru(s) -0.14 2.02 0.14; Ru(s) 3.97 4.26 0.05; Ru(s) 1.23 4.29 -0.02; Ru(s) 2.61 1.89 0.04"}, "notes_on_the_results": {"doubts": ["It has a ring that lies on the slab, and holds its Ru by only one carbon, so it's well on the way to splitting."]}, "run_times": ["a search for a fragment's poses with the learned potential PET-MAD (80 atoms): 247 s on 16 vCPUs (AMD EPYC).", "relaxations with a learned potential, and not DFT (80 atoms): 16 s on one shared H100.", "rev-vdW-DF2 relaxation of a slab, 7 runs (64 to 80 atoms): 29 to 365 s each on 16 vCPUs (AMD EPYC).", "rev-vdW-DF2 single point on a slab, with a search for lower electronic states, 3 runs (64 to 80 atoms): 18 to 355 s each on 16 vCPUs (AMD EPYC).", "r²SCAN+rVV10 single point on a slab, with a search for lower electronic states, 2 runs (64 to 80 atoms): 115 to 182 s each on 16 vCPUs (AMD EPYC).", "optB88-vdW single point on a slab, with a search for lower electronic states, 2 runs (64 to 80 atoms): 35 to 67 s each on 16 vCPUs (AMD EPYC).", "RPBE single point on a slab, with a search for lower electronic states, 2 runs (64 to 80 atoms): 31 to 50 s each on 16 vCPUs (AMD EPYC).", "rev-vdW-DF2 force constants of an adsorbate by finite differences in the DFT code, 3 runs (80 atoms): 520 to 653 s each on 16 vCPUs (AMD EPYC)."]}